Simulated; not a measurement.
{"formula": "VFe4Au", "space_group": "F-43m", "property": "electric field gradients and quadrupole couplings", "method": {"name": "r²SCAN", "program": "dft", "known_error": "In our tests on 74 crystals, none a known magnet or with a U, 83 quadrupole couplings lay typically 10% from the measured ones, but small ones can be far off, and in four salts with nearly degenerate d orbitals Fe's Mössbauer splittings were mostly 1.6 to 3 times too large."}, "notes": ["The gradients are for atoms at rest. Vzz is the tensor's principal value of largest size.", "Spin–orbit coupling is left out, which can move the gradients at and beside Au. In our tests it moved some heavy elements' by next to nothing, and Bi's in Bi₂Se₃ by over half.", "The gradients are those of the magnetic state, whose order, uneven filling of the orbitals or slight distortion can give a site a gradient or an asymmetry that the structure's symmetry forbids. Where it makes a site's atoms differ, the largest is given.", "The remaining notes are on the crystal's structure and ground state.", "r²SCAN puts the magnetic metals Cr, Fe and Co too low in energy beside many of their compounds, so one that has been made can seem unstable, most of all where that element is among its competing phases.", "r²SCAN can give a metal moments that are too large, or that the real one lacks, and can choose the wrong order."], "values": {"sites": {"V": {"Vzz_1e21_V_per_m2": 0.0}, "Fe": {"Vzz_1e21_V_per_m2": -9.57, "asymmetry": 0.0, "Vzz_axis": "along ⟨111⟩"}, "Au": {"Vzz_1e21_V_per_m2": 0.0}}}, "structure": {"cell": {"a": 6.817}, "sites": [["V", "4a", 0, 0, 0], ["Fe", "16e", 0.6259, 0.6259, 0.6259], ["Au", "4c", 0.25, 0.25, 0.25]], "relaxed_in": "r²SCAN", "starting_structure": "a calculated one from the Alexandria database"}, "ground_state": {"method": "r²SCAN", "program": "dft", "energy_above_hull_meV_per_atom": 79, "magnetic_order": "ferrimagnetic"}, "notes_on_the_results": {"notes": ["Among the atoms of Fe, Vzz lies along 4 different directions.", "By Löwdin's projections, Fe's d orbitals hold 6.79 electrons, and dxy + dx²−y² − (dxz + dyz)/2 − dz² is −0.21, with z along the axis of Vzz. These counts move charge from anions to cations, so they compare only between sites with like neighbours, and to about 0.03 electron. A positive imbalance makes Vzz more positive, but uneven p orbitals, which aren't counted, often outweigh it."]}, "run_times": {"this_property": ["r²SCAN single point with electric field gradients (6 atoms, 17×17×17 k-mesh, spin-polarised): 57 s on 16 vCPUs (Intel Xeon).", "r²SCAN single point with electric field gradients (6 atoms, 13×13×13 k-mesh, spin-polarised): 84 s on 4 vCPUs (Intel Xeon).", "r²SCAN single point (6 atoms, 10×10×10 k-mesh, spin-polarised): 91 s on 4 vCPUs (Intel Xeon).", "Together these used 27 vCPU-minutes."]}}